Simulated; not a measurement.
{"formula": "C14H21N3OS", "space_group": "P-1", "property": "electric field gradients and quadrupole couplings", "method": {"name": "r²SCAN+rVV10", "program": "dft", "known_error": "In our tests on 74 crystals, 83 quadrupole couplings of various elements lay typically 10% from the measured ones, and within 25% four times in five, though small ones can be far off."}, "notes": ["The gradients are for atoms at rest. Vzz is the tensor's principal value of largest size. A coupling is the size of eQVzz/h, for the isotope's tabulated quadrupole moment Q (Stone, IAEA, INDC(NDS)-0833, 2021). A site's number counts its element's sites in the structure's order.", "Our tests had no ²H, and no ¹⁴N in a molecule. Where water or a CH₃, NH₃ or NH₄ group turns, a measured coupling is an average, and can be far smaller.", "The remaining notes are on the crystal's structure and ground state.", "In a crystal of molecules, the gap in r²SCAN+rVV10 was typically 35 to 45% narrower than by G₀W₀ in our tests."], "structure": {"cell": {"a": 5.495, "b": 10.546, "c": 12.741, "alpha": 97.91, "beta": 98.06, "gamma": 95.67}, "sites": [["C", "2i", 0.0272, 0.1848, 0.4829], ["C", "2i", 0.0869, 0.7837, 0.9602], ["C", "2i", 0.1705, 0.0174, 0.7619], ["C", "2i", 0.1859, 0.1493, 0.7966], ["C", "2i", 0.2374, 0.7853, 0.5464], ["C", "2i", 0.2555, 0.6427, 0.5125], ["C", "2i", 0.3312, 0.8239, 0.6673], ["C", "2i", 0.3458, 0.9661, 0.7047], ["C", "2i", 0.3521, 0.6045, 0.1027], ["C", "2i", 0.3766, 0.2338, 0.7744], ["C", "2i", 0.4014, 0.4663, 0.7379], ["C", "2i", 0.4049, 0.376, 0.8214], ["C", "2i", 0.4501, 0.8167, 0.285], ["C", "2i", 0.4662, 0.9484, 0.3193], ["H", "2i", 0.0446, 0.0834, 0.4575], ["H", "2i", 0.0211, 0.9533, 0.7807], ["H", "2i", 0.0339, 0.5887, 0.9072], ["H", "2i", 0.0897, 0.2067, 0.5695], ["H", "2i", 0.048, 0.1872, 0.8412], ["H", "2i", 0.1538, 0.2426, 0.4438], ["H", "2i", 0.1431, 0.5841, 0.5564], ["H", "2i", 0.2002, 0.9685, 0.0362], ["H", "2i", 0.187, 0.6129, 0.4269], ["H", "2i", 0.2085, 0.7712, 0.7118], ["H", "2i", 0.2228, 0.448, 0.6856], ["H", "2i", 0.2544, 0.3904, 0.8679], ["H", "2i", 0.2981, 0.7529, 0.302], ["H", "2i", 0.3275, 0.986, 0.3638], ["H", "2i", 0.3589, 0.8419, 0.5041], ["H", "2i", 0.4188, 0.8615, 0.0513], ["H", "2i", 0.43, 0.5671, 0.7756], ["H", "2i", 0.446, 0.6203, 0.5282], ["H", "2i", 0.4537, 0.5489, 0.3111], ["H", "2i", 0.4632, 0.3292, 0.0163], ["H", "2i", 0.485, 0.2072, 0.3147], ["O", "2i", 0.1514, 0.5714, 0.1286], ["N", "2i", 0.1628, 0.6652, 0.9404], ["N", "2i", 0.2466, 0.8774, 0.0201], ["N", "2i", 0.3707, 0.6371, 0.0037], ["S", "2i", 0.2018, 0.1936, 0.0949]], "relaxed_in": "r²SCAN+rVV10", "starting_structure": "a measured one from the Crystallography Open Database"}, "values": {"sites": {"C1": {"Vzz_1e21_V_per_m2": 0.44, "asymmetry": 0.47}, "C2": {"Vzz_1e21_V_per_m2": 3.02, "asymmetry": 0.47}, "C3": {"Vzz_1e21_V_per_m2": 2.99, "asymmetry": 0.05}, "C4": {"Vzz_1e21_V_per_m2": 2.9, "asymmetry": 0.16}, "C5": {"Vzz_1e21_V_per_m2": -0.53, "asymmetry": 0.67}, "C6": {"Vzz_1e21_V_per_m2": 0.3, "asymmetry": 0.48}, "C7": {"Vzz_1e21_V_per_m2": -0.59, "asymmetry": 0.62}, "C8": {"Vzz_1e21_V_per_m2": 3.15, "asymmetry": 0.2}, "C9": {"Vzz_1e21_V_per_m2": 4.12, "asymmetry": 0.6}, "C10": {"Vzz_1e21_V_per_m2": 2.31, "asymmetry": 0.7}, "C11": {"Vzz_1e21_V_per_m2": 1.03, "asymmetry": 0.12}, "C12": {"Vzz_1e21_V_per_m2": -1.09, "asymmetry": 0.56}, "C13": {"Vzz_1e21_V_per_m2": 2.82, "asymmetry": 0.13}, "C14": {"Vzz_1e21_V_per_m2": 2.8, "asymmetry": 0.17}, "H1": {"Vzz_1e21_V_per_m2": 2.82, "asymmetry": 0.02, "isotope": "2H", "quadrupole_coupling_size_MHz": 0.195, "highest_NQR_line_MHz": 0.147}, "H2": {"Vzz_1e21_V_per_m2": 2.77, "asymmetry": 0.06, "isotope": "2H", "quadrupole_coupling_size_MHz": 0.191, "highest_NQR_line_MHz": 0.147}, "H3": {"Vzz_1e21_V_per_m2": 3.06, "asymmetry": 0.23, "isotope": "2H", "quadrupole_coupling_size_MHz": 0.211, "highest_NQR_line_MHz": 0.17}, "H4": {"Vzz_1e21_V_per_m2": 2.78, "asymmetry": 0.02, "isotope": "2H", "quadrupole_coupling_size_MHz": 0.192, "highest_NQR_line_MHz": 0.145}, "H5": {"Vzz_1e21_V_per_m2": 2.88, "asymmetry": 0.06, "isotope": "2H", "quadrupole_coupling_size_MHz": 0.199, "highest_NQR_line_MHz": 0.152}, "H6": {"Vzz_1e21_V_per_m2": 2.78, "asymmetry": 0.03, "isotope": "2H", "quadrupole_coupling_size_MHz": 0.192, "highest_NQR_line_MHz": 0.145}, "H7": {"Vzz_1e21_V_per_m2": 2.8, "asymmetry": 0.02, "isotope": "2H", "quadrupole_coupling_size_MHz": 0.194, "highest_NQR_line_MHz": 0.146}, "H8": {"Vzz_1e21_V_per_m2": 3.16, "asymmetry": 0.18, "isotope": "2H", "quadrupole_coupling_size_MHz": 0.218, "highest_NQR_line_MHz": 0.174}, "H9": {"Vzz_1e21_V_per_m2": 2.81, "asymmetry": 0.02, "isotope": "2H", "quadrupole_coupling_size_MHz": 0.194, "highest_NQR_line_MHz": 0.147}, "H10": {"Vzz_1e21_V_per_m2": 2.68, "asymmetry": 0.03, "isotope": "2H", "quadrupole_coupling_size_MHz": 0.186, "highest_NQR_line_MHz": 0.141}, "H11": {"Vzz_1e21_V_per_m2": 2.84, "asymmetry": 0.04, "isotope": "2H", "quadrupole_coupling_size_MHz": 0.196, "highest_NQR_line_MHz": 0.149}, "H12": {"Vzz_1e21_V_per_m2": 2.6, "asymmetry": 0.01, "isotope": "2H", "quadrupole_coupling_size_MHz": 0.18, "highest_NQR_line_MHz": 0.136}, "H13": {"Vzz_1e21_V_per_m2": 2.87, "asymmetry": 0.06, "isotope": "2H", "quadrupole_coupling_size_MHz": 0.198, "highest_NQR_line_MHz": 0.152}, "H14": {"Vzz_1e21_V_per_m2": 2.86, "asymmetry": 0.06, "isotope": "2H", "quadrupole_coupling_size_MHz": 0.198, "highest_NQR_line_MHz": 0.152}, "H15": {"Vzz_1e21_V_per_m2": 2.66, "asymmetry": 0.01, "isotope": "2H", "quadrupole_coupling_size_MHz": 0.184, "highest_NQR_line_MHz": 0.139}, "H16": {"Vzz_1e21_V_per_m2": 3.54, "asymmetry": 0.17, "isotope": "2H", "quadrupole_coupling_size_MHz": 0.245, "highest_NQR_line_MHz": 0.194}, "H17": {"Vzz_1e21_V_per_m2": 2.78, "asymmetry": 0.04, "isotope": "2H", "quadrupole_coupling_size_MHz": 0.192, "highest_NQR_line_MHz": 0.146}, "H18": {"Vzz_1e21_V_per_m2": 2.8, "asymmetry": 0.03, "isotope": "2H", "quadrupole_coupling_size_MHz": 0.194, "highest_NQR_line_MHz": 0.147}, "H19": {"Vzz_1e21_V_per_m2": 2.84, "asymmetry": 0.04, "isotope": "2H", "quadrupole_coupling_size_MHz": 0.196, "highest_NQR_line_MHz": 0.149}, "H20": {"Vzz_1e21_V_per_m2": 3.01, "asymmetry": 0.23, "isotope": "2H", "quadrupole_coupling_size_MHz": 0.208, "highest_NQR_line_MHz": 0.168}, "H21": {"Vzz_1e21_V_per_m2": 2.7, "asymmetry": 0.02, "isotope": "2H", "quadrupole_coupling_size_MHz": 0.186, "highest_NQR_line_MHz": 0.141}, "O": {"Vzz_1e21_V_per_m2": -15.0, "asymmetry": 0.21, "isotope": "17O", "quadrupole_coupling_size_MHz": 9.29, "highest_NQR_line_MHz": 2.76}, "N1": {"Vzz_1e21_V_per_m2": -11.5, "asymmetry": 0.69, "Vzz_axis": "at 78° to the line to its nearest atom, an H", "isotope": "14N", "quadrupole_coupling_size_MHz": 5.67, "highest_NQR_line_MHz": 5.24}, "N2": {"Vzz_1e21_V_per_m2": -7.0, "asymmetry": 0.37, "Vzz_axis": "at 90° to the line to its nearest atom, an H", "isotope": "14N", "quadrupole_coupling_size_MHz": 3.46, "highest_NQR_line_MHz": 2.91}, "N3": {"Vzz_1e21_V_per_m2": -11.1, "asymmetry": 0.69, "Vzz_axis": "at 82° to the line to its nearest atom, an H", "isotope": "14N", "quadrupole_coupling_size_MHz": 5.48, "highest_NQR_line_MHz": 5.06}, "S": {"Vzz_1e21_V_per_m2": 21.8, "asymmetry": 0.44, "isotope": "33S", "quadrupole_coupling_size_MHz": 36.5, "highest_NQR_line_MHz": 18.9}}}, "ground_state": {"method": "r²SCAN+rVV10", "program": "dft", "energy_above_hull_meV_per_atom": 132, "magnetic_order": "none"}, "notes_on_the_results": {"notes": ["By Löwdin's projections, N1's p orbital along the axis of Vzz holds 1.66 electrons, and the two across it 1.16 each on average; N2's p orbital along the axis of Vzz holds 1.63 electrons, and the two across it 1.29 each on average; N3's p orbital along the axis of Vzz holds 1.67 electrons, and the two across it 1.16 each on average. These counts move charge from anions to cations, so they compare only between sites with like neighbours, and to about 0.03 electron. In our tests such counts followed large changes of a gradient, but not always those of about 10%."]}, "run_times": {"this_property": ["r²SCAN+rVV10 single point with electric field gradients (80 atoms, 63 k-points): 54 s on 16 vCPUs (Intel Xeon).", "r²SCAN+rVV10 single point (80 atoms, 63 k-points): 74 s on 16 vCPUs (Intel Xeon).", "Together these used 34 vCPU-minutes."]}}